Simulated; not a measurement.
{"formula": "NbSBr3", "space_group": "C2/c", "property": "Bader charges", "method": {"name": "r²SCAN+rVV10, with Bader's analysis of the density", "program": "our DFT code", "known_error": "In our tests on over 100 crystals, our DFT code's and VASP's mean charges of an element differed by 0.01 e in the median, and by about 0.3 e at most, in perchlorates, where our DFT code's match a calculation with all the electrons."}, "notes": ["A Bader charge is not an oxidation state: in a salt it's usually smaller, and in an alloy it also counts how the atoms share the space.", "Our own script averages the atoms' charges, and gives any maximum of the density on a bond between two like atoms of a non-metal or metalloid to those atoms."], "caution": "The crystal's structure or ground state is in some doubt; see the notes after the results.", "structure": {"cell": {"a": 6.658, "b": 13.161, "c": 12.736, "beta": 98.81}, "sites": [["Nb", "8f", 0.0728, 0.0627, 0.1525], ["S", "8f", 0.1425, 0.1968, 0.2924], ["Br", "8f", 0.1552, 0.1006, 0.5336], ["Br", "8f", 0.1283, 0.3549, 0.912], ["Br", "8f", 0.2494, 0.05, 0.8062]], "relaxed_in": "r²SCAN+rVV10", "starting_structure": "a calculated one from the Alexandria database"}, "values": {"mean_charges_e": {"Nb": 1.8, "S": -0.3, "Br": -0.5}, "mean_basin_volumes_Å3": {"Nb": 12.7, "S": 24.0, "Br": 33.7}}, "ground_state": {"method": "r²SCAN+rVV10", "program": "our DFT code", "energy_above_hull_meV_per_atom": 21, "magnetic_order": "none"}, "notes_on_the_results": {"notes": ["The remaining notes are on the crystal's structure and ground state.", "At its size, the gap in r²SCAN+rVV10 is typically 20 to 40% too narrow, by our tests, and can be under half the real one."]}, "run_times": {"this_property": ["Our DFT code, r²SCAN+rVV10 single point with Bader charges (20 atoms, 75 k-points): 10 s on 16 vCPUs (AMD EPYC)."]}}